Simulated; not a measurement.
{"formula": "Mg3Ga2", "space_group": "Immm", "property": "orbital make-up of the electronic states", "method": {"name": "r²SCAN, with Löwdin's projections of the states", "program": "our DFT code", "known_error": "In our tests on 61 crystals, our DFT code and VASP agreed within 0.05 eV on a centre and 1 point on a share nine times in ten, but another choice of orbitals often changes a share by 10 to 60% of itself, and typically moves a centre by 0.1 eV, or by 0.3 for an early metal's d and 0.7 for a metal's p."}, "notes": ["Our DFT code projects the states on free atoms' orbitals, made orthogonal by Löwdin's method, and our own script averages over energy, so counts and shares are approximate.", "A shell's centre is the mean energy of the middle 80% of its filled states, over all its element's atoms, and its marks are the means around their 10% and 90% points. Its count includes its share of the bonds, so a formally empty shell has one too.", "Energies are from the Fermi level, and states are counted down to −17 eV. A shell may have gaps between its marks, so its centre is a mean and needn't be a level. Weight in a distant band can pull a mark far out, and the centre too.", "Densities of states are of both spins, and are converged to about 5%, except beside narrow peaks and in dips. Those at the Fermi level are averaged over about 0.1 eV, so beside a steep edge they take in its tail.", "The rest of the states lies in shells that aren't named, such as most elements' outer s, or in no orbital, as between the atoms. Most metals' empty p shells aren't projected on, so their neighbours' counts and shares take in part of that weight."], "values": {"filled_shells": {"Ga 4s": {"electrons_per_atom": 1.5, "centre_eV": -6.42, "lower_mark_eV": -8.9, "upper_mark_eV": -1.9}, "Ga 4p": {"electrons_per_atom": 3.3, "centre_eV": -2.81, "lower_mark_eV": -6.3, "upper_mark_eV": -0.6}}, "states_at_the_fermi_level_per_eV_per_atom": 0.29, "mean_states_per_eV_per_atom_in_ranges_from_the_fermi_level": {"−1.5 to 0 eV": 0.33, "−0.3 to 0 eV": 0.29, "0 to 0.3 eV": 0.28, "0 to 1.5 eV": 0.36}, "shares_at_the_fermi_level_percent": {"Ga 4p": 60, "Ga 4s": 10, "the rest": 30}, "states_at_the_fermi_level_per_eV_per_atom_of_its_element": {"Ga 4s": 0.076, "Ga 4p": 0.44}}, "structure": {"cell": {"a": 4.371, "b": 5.787, "c": 7.918}, "sites": [["Mg", "2a", 0, 0, 0], ["Mg", "4j", 0.5, 0, 0.3027], ["Ga", "4h", 0, 0.2197, 0.5]], "relaxed_in": "r²SCAN", "starting_structure": "a calculated one from the Alexandria database"}, "ground_state": {"method": "r²SCAN", "program": "our DFT code", "energy_above_hull_meV_per_atom": 35, "magnetic_order": "none"}, "notes_on_the_results": {"notes": ["Within 1.5 eV of the Fermi level the density of states, per eV and atom and averaged over about 0.1 eV, is highest (0.41) at the lower end of that range. Within 1.5 eV of the Fermi level it is lowest (0.27) at +0.15 eV."]}, "run_times": {"this_property": ["Our DFT code, r²SCAN single point with density of states (5 atoms, 10×10×10 k-mesh, 19×19×19 k-mesh for the density of states): 19 s on 16 vCPUs (Intel Xeon)."]}}